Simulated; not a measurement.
{"formula": "NdNiO3", "space_group": "Pnma", "property": "relaxed structure and formation energy", "method": {"name": "r²SCAN+U (U = 2.4 eV on Ni)", "program": "our DFT code", "known_error": "On oxides and halides with a U in our tests, it missed measured formation enthalpies by 0.03 eV per atom and volumes by 1% on average. Its competing phases and elements may have used any of our builds. Put on one zero, their energies agreed within 0.13 meV per atom in nine of ten, but about one magnetic run in fifty ended in another state."}, "notes": ["A learned potential took the relaxation's first steps, and DFT finished it. No distortion of lower symmetry was looked for, except any that an order of spins or orbitals brings, so the crystal may be unstable against one.", "The hull is built from a list of measured and predicted phases of these elements, in the same method. Most of those were relaxed by a learned potential and then loosely by DFT, which in a few left the potential's cell as it was.", "The energies of the metals with a U, and of O₂, F₂ and Cl₂, each have a shift that is fitted to measured formation enthalpies.", "The states at the Fermi level are averaged over about 0.1 eV.", "A label such as O1 counts that element's sites, in the structure's order.", "The formation energy is relative to double hcp Nd, Ni's fitted energy and O₂'s fitted energy.", "Nd is calculated as trivalent, with its 4f electrons held in the core, so their moment and levels are left out. Its PAW file is pslibrary's, regenerated with an added f projector that was set by agreement with VASP.", "Holding 4f in the core leaves false steps in formation energy from one lanthanide to the next. In our tests against measurement, and relative to La₂O₃, the sesquioxides in plain r²SCAN are bound too weakly by 0.4 eV for each Pr, 0.25 for Nd and 0.1 for Sm, and too strongly by up to 0.1 for Tb to Er and 0.2 for Tm. Gd's and Lu's, with 4f in the valence, are 0.15 and 0.2 too weak on that scale. The steps are smaller in alloys. The energy above the hull mostly cancels these steps. A frozen 4f shell overstates the lanthanides' contraction.", "r²SCAN+U can choose the wrong magnetic order, or give one to a crystal that really has none."], "caution": "Some of these results are doubtful; see the notes after them.", "structure": {"cell": {"a": 5.407, "b": 7.635, "c": 5.4}, "sites": [["Nd", "4c", 0.0398, 0.25, 0.4915], ["Ni", "4a", 0, 0, 0], ["O", "4c", 0.4905, 0.25, 0.5727], ["O", "8d", 0.2167, 0.5395, 0.7178]], "relaxed_in": "r²SCAN+U (U = 2.4 eV on Ni)", "before_relaxation": {"source": "a measured one from the Crystallography Open Database", "space_group": "Pnma", "cell": {"a": 5.386, "b": 7.608, "c": 5.384}, "sites": [["Nd", "4c", 0.0374, 0.25, 0.4932], ["Ni", "4a", 0, 0, 0], ["O", "4c", 0.4917, 0.25, 0.5711], ["O", "8d", 0.2123, 0.539, 0.7139]]}}, "values": {"formation_energy_eV_per_atom": -2.438, "energy_above_hull_meV_per_atom": 0, "band_gap_eV": 0.0, "states_at_fermi_level_per_eV_per_atom": 0.12, "unenhanced_sommerfeld_coefficient_mJ_per_K2_per_mol_of_atoms": 0.28, "density_g_per_cm3": 7.48, "volume_Å3_per_atom": 11.15, "magnetic_order_without_4f_moments": "ferromagnetic", "kind_of_order_is_decided_in_this_method": true, "net_moment_without_4f_moments_μB_per_formula_unit": 1.0, "dimensions_of_bonding": 3, "is_polar": false, "nearest_neighbours_Å": {"Ni–O": 1.95, "Nd–O": 2.37}, "neighbours": {"Nd": "10 O at 2.37 to 3.06 Å [2 more O at 3.23 Å]", "Ni": "6 O at 1.95 Å [NiO₆ octahedron]", "O1": "2 Ni at 1.95 Å (157° apart) and 4 Nd (2 at 2.37 to 2.48 and 2 at 3.00 to 3.06 Å)", "O2": "2 Ni at 1.95 Å (157° apart) and 3 Nd (1 at 2.40, 1 at 2.55 and 1 at 2.70 Å)"}, "shortest_distances_of_other_pairs_Å": {"Nd–Ni": 3.14, "Nd–Nd": 3.76, "Ni–Ni": 3.82}, "lowest_mixture_of_other_formulas": [{"formula": "Nd2O2(O2)", "space_group": "C2/m", "share_of_atoms": 0.36, "formation_energy_eV_per_atom": -3.175, "structure_is_from": "the Materials Project"}, {"formula": "Nd4Ni3O10", "space_group": "P2_1/c", "share_of_atoms": 0.34, "formation_energy_eV_per_atom": -2.666, "structure_is_from": "the Materials Project"}, {"formula": "Ni7O8", "space_group": "Fm-3m", "share_of_atoms": 0.3, "formation_energy_eV_per_atom": -1.166, "structure_is_from": "our own calculations"}], "energy_above_that_mixture_meV_per_atom": -39}, "measured": ["Measured at an unlisted temperature: a = 5.386 Å, b = 7.608 Å and c = 5.384 Å (García-Muñoz et al., Physical Review B, 1992; COD 1000316). The relaxed volume is 1.1% larger. In the measured cell, the relaxed fractional coordinates put every atom within 0.04 Å of its measured place.", "Measured on NdNiO3 (insulating perovskite, P21/c): band gap 0.2 eV (optical measurement).", "Measured: volume 11.04 Å³/atom (diffraction).", "Measured: volume 11.02 Å³/atom (diffraction)."], "notes_on_the_results": {"notes": ["Through its 10 O, Nd shares faces with 2 Nd and 4 Ni, edges with 4 Nd and 4 Ni, and corners with 8 Nd. Through its 6 O, Ni shares faces with 4 Nd, edges with 4 Nd, and corners with 6 Ni (Ni–O–Ni 157°).", "Another structure of this formula, one built by analogy with a form of PrNiO₃, in space group R-3c, lies 3 meV per atom above the crystal, which counts as a tie, and has nearly the same volume.", "The relaxed crystal is itself among the listed phases, one from the Materials Project, and the Materials Project or the COD lists a sample in its space group.", "Occupations of the d shells' natural orbitals, out of 1 for each spin, with U = 2.4 eV on Ni: Ni, majority 1.00 × 3, 0.85, 0.84 and minority 1.00 × 2, 0.99, 0.25, 0.24.", "The electrons with a U may settle in several states, and this is the lowest that a search found in this cell.", "It has no gap, as the valence and conduction bands overlap, by at least 0.46 eV.", "The crystal comes out as a metal with its U, which suits insulators: a U favours moments, and an order of charges or orbitals that would open a gap can be missed."]}, "run_times": {"relaxation_and_ground_state": ["The learned potential PET-OMat, first guess at the structure, which DFT may not use (20 atoms): 10 s on 4 vCPUs (AMD EPYC).", "Our DFT code, r²SCAN+U single point, 19 runs (20 atoms): from 12 s (24 k-points, spin-polarised, light settings) to 28 s (36 k-points, spin-polarised) on 4 vCPUs (AMD EPYC), summing to 6.2 min.", "Our DFT code, r²SCAN+U single point, 23 runs (spin-polarised): from 10 s (20 atoms, 144 k-points, light settings) to 2.8 min (40 atoms, 196 k-points) on 16 vCPUs (AMD EPYC), summing to 18 min.", "Our DFT code, r²SCAN+U search for the lowest filling of the orbitals, 3 runs (20 atoms, 18 k-points, spin-polarised, light settings): 19 to 26 s each on 4 vCPUs (AMD EPYC), summing to 69 s.", "Our DFT code, r²SCAN+U relaxation, 6 runs (spin-polarised): from 35 s (20 atoms, 200 k-points, 6 steps) to 1.8 min (40 atoms, 100 k-points, 5 steps) on 16 vCPUs (AMD EPYC), summing to 6.1 min.", "Our DFT code, r²SCAN+U single point with band energies, 4 runs (20 atoms, 392 k-points, spin-polarised): from 24 s (bands at 22 k-points) to 57 s (bands at 172 k-points) on 16 vCPUs (AMD EPYC), summing to 2.2 min.", "Together these used 7.4 vCPU-hours."]}}